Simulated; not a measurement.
{"formula": "FeRh4PdGa2", "space_group": "P4/mmm", "property": "Bader charges", "method": {"name": "r²SCAN, with Bader's analysis of the density", "program": "our DFT code", "known_error": "In our tests on over 100 crystals, our DFT code's and VASP's mean charges of an element differed by 0.01 e in the median, and by about 0.3 e at most, in perchlorates, where our DFT code's match a calculation with all the electrons."}, "notes": ["A Bader charge is not an oxidation state: in a salt it's usually smaller, and in an alloy it also counts how the atoms share the space.", "Our own script averages the atoms' charges, and gives any maximum of the density on a bond between two like atoms of a non-metal or metalloid to those atoms.", "Electrons between the atoms, as in an electride, count as an atom's unless the density has a maximum there.", "The remaining notes are on the crystal's structure and ground state.", "r²SCAN puts the magnetic metals Cr, Fe and Co too low in energy beside many of their compounds, so one that has been made can seem unstable, most of all where that element is among its competing phases.", "r²SCAN can give a metal moments that are too large, or that the real one lacks, and can choose the wrong order."], "values": {"mean_charges_e": {"Fe": 0.78, "Rh": -0.45, "Pd": -0.18, "Ga": 0.59}, "mean_basin_volumes_Å3": {"Fe": 9.8, "Rh": 15.8, "Pd": 14.7, "Ga": 11.2}}, "structure": {"cell": {"a": 4.209, "c": 6.227}, "sites": [["Fe", "1a", 0, 0, 0], ["Rh", "4i", 0, 0.5, 0.2354], ["Pd", "1d", 0.5, 0.5, 0.5], ["Ga", "1b", 0, 0, 0.5], ["Ga", "1c", 0.5, 0.5, 0]], "relaxed_in": "r²SCAN", "starting_structure": "a calculated one from the Open Quantum Materials Database"}, "ground_state": {"method": "r²SCAN", "program": "our DFT code", "energy_above_hull_meV_per_atom": 53, "magnetic_order": "ferromagnetic"}, "run_times": {"this_property": ["Our DFT code, r²SCAN single point with Bader charges (8 atoms, 810 k-points, spin-polarised): 71 s on 4 vCPUs (AMD EPYC)."]}}